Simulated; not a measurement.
{"formula": "MgGa2SnAs4", "space_group": "I-42m", "property": "point defect", "of": {"defect": "Ga on Sn's site"}, "method": {"name": "HSE06 supercell at one k-point, with the atoms held where r²SCAN+rVV10 left them after a search in PBEsol, and corrected for its size", "program": "VASP 6.6.1, with our DFT code for the band gap and the permittivities, our DFT code for the step to the valence-band top, and pydefect 0.10.1 for the correction", "known_error": "This sort of defect wasn't checked systematically, but donors' levels deeper than 0.1 eV were 0.3 eV from measured ones on average, and anion vacancies' 0.5 eV. Any check of this hybrid's levels against measurement, here or in the notes, used r²SCAN's step from the supercell's highest filled level to the valence-band top. None was repeated with the hybrid's own step, which is used here. That step is calculated in our DFT code, and is taken to be the same in VASP."}, "notes": ["Charges from +1 to −1 were calculated, in a supercell of 48 atoms whose images lie 10.9 Å apart. There, at one mean-value k-point, away from Γ, VASP relaxed eight defect structures with PBEsol, and then, with r²SCAN+rVV10, the best at each charge that the defect held. A relaxation stops, often at its first step in the second functional, once it is predicted to gain under 4 meV more in the first or 8 meV in the second, and that gain is counted. One that runs out of steps may have up to 50 meV left. The size correction (after Kumagai and Oba) uses a static permittivity of 13.2 to 13.4 by axis.", "Only the nearest neighbours are listed, so longer bonds may be left out.", "A shallow level's depth isn't the hybrid's own, since the model takes its mass and permittivity from the study in r²SCAN.", "The remaining notes are on the crystal's structure and ground state.", "With spin–orbit coupling a gap in r²SCAN+rVV10 is usually too narrow, so it needn't be nearer the real one than the gap without."], "caution": "The crystal's structure or ground state is in some doubt; see the notes after the results.", "structure": {"cell": {"a": 5.819, "c": 11.735}, "sites": [["Mg", "2a", 0, 0, 0], ["Ga", "4d", 0, 0.5, 0.25], ["Sn", "2b", 0, 0, 0.5], ["As", "8i", 0.2471, 0.2471, 0.1333]], "relaxed_in": "r²SCAN+rVV10", "starting_structure": "a calculated one from the Alexandria database"}, "values": {"host_band_gap_eV": 1.17, "stable_charges": [0, -1], "transition_levels": [{"charges": "0/-1", "above_valence_band_eV": 0.03, "below_conduction_band_eV": 1.14, "kind": "shallow acceptor"}]}, "ground_state": {"method": "r²SCAN+rVV10", "program": "our DFT code", "energy_above_hull_meV_per_atom": 24, "magnetic_order": "none"}, "notes_on_the_results": {"notes": ["VASP then ran HSE06 on three of the defect's structures and on the perfect cell, with the atoms held. Those are the states that were stable in r²SCAN or might become so, and the hybrid hasn't tested any other charge. The valence-band top is the perfect cell's highest level, moved by HSE06's own step from its k-point to the true top, and the gap of 1.2 eV is HSE06's by our DFT code. These values leave out spin–orbit coupling, which narrows the ground state's gap by 0.10 eV. The step from the perfect cell's highest filled level to the valence-band top is 0.43 eV, by two HSE06 runs in our DFT code on r²SCAN+rVV10's structures: the perfect supercell at its one k-point, and the crystal's own cell on a k-mesh. Having only one k-point shifts that level, usually downwards through the exact exchange, and counting the step from it cancels that error.", "As the Fermi level rises through the gap, the defect's charge goes from 0 to −1. (0/−1) is shallow: no deeper state of its hole was found, and a hydrogen-like model with a calculated band mass of 0.36 free-electron masses binds it by roughly 0.028 eV. No positive state was found to be stable in the gap (though the crossing (+1/−1) lies only 0.08 eV inside the valence band).", "Counting from the valence-band top, the study from r²SCAN+rVV10's energies, in the same gap, has (0/−1) shallow, about 0.028 eV from the valence-band top by a hydrogen-like model.", "At a charge of −1, it has 4 As at 2.46 Å, where Sn had 4 As at 2.60 Å.", "The remaining notes are on the crystal's structure and ground state.", "At its size, the gap in r²SCAN+rVV10 is typically 20 to 40% too narrow, by our tests, and can be under half the real one."]}, "run_times": {"this_property": ["Our DFT code, r²SCAN single point, 2 runs (8 atoms): 5 s (75 k-points) and 13 s (200 k-points) on 4 vCPUs (Intel Xeon).", "Our DFT code, r²SCAN single point with band energies, 3 runs (8 atoms): from 6 s (5×5×5 k-mesh, bands at 4 k-points) to 12 s (147 k-points, bands at 70 k-points) on 4 vCPUs, summing to 28 s.", "Our DFT code, HSE06 single point with band energies (8 atoms, 75 k-points, bands at 1 k-point): 58 s on 16 vCPUs (Intel Xeon).", "Our DFT code, r²SCAN DFPT Γ-point phonons, permittivity and Born charges with their ground state (8 atoms, 147 k-points, further k-points of its own for the field's response): 62 s on 16 vCPUs (AMD EPYC).", "pydefect, finite-size charge corrections, 9 runs: 2 to 3 s each on 4 vCPUs (Intel Xeon), summing to 19 s.", "Our DFT code, HSE06 single point of the perfect supercell for the step to the valence-band top (48 atoms, 1 k-point): 25 s on 16 vCPUs (Intel Xeon).", "Our DFT code, HSE06 single point with band edges for the step to the valence-band top (8 atoms, 125 k-points): 25 s on 16 vCPUs (Intel Xeon).", "Its runs, timed or not, include those on the perfect crystal, and the semilocal search for the defect's structures."]}}